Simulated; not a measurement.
{"formula": "Cs2AgNbSe4", "space_group": "Fddd", "property": "lattice thermal conductivity", "of": {"temperature_K": 600}, "method": {"name": "the phonons' Boltzmann equation with three-phonon, four-phonon and isotope scattering, and wave-like tunnelling between branches, on forces from r²SCAN+rVV10", "program": "The DFT code, phono3py 4.13 and FourPhonon 1.3, with our own scripts for the force constants", "known_error": "In our tests near 300 K, some in PBEsol, crystals that were too anharmonic for this method or had imaginary modes came out at 0.3 to 4 times the measured value."}, "notes": ["Wavevectors q are in the reciprocal axes of the conventional cell.", "The remaining notes are on the crystal's structure and ground state.", "r²SCAN+rVV10 puts Cu's and Ag's filled d levels too high, so such a compound's gap is typically 0.6 to 1.1 eV too narrow, and can close."], "caution": "Some of these results are doubtful; see the notes after them.", "structure": {"origin_choice": 2, "cell": {"a": 6.097, "b": 14.423, "c": 25.071}, "sites": [["Cs", "16g", 0.125, 0.125, 0.4442], ["Ag", "8a", 0.125, 0.125, 0.125], ["Nb", "8b", 0.125, 0.125, 0.625], ["Se", "32h", 0.0965, 0.2761, 0.9316]], "relaxed_in": "r²SCAN+rVV10", "starting_structure": "a measured one from the Crystallography Open Database"}, "values": {"conductivity_W_per_m_K": null}, "ground_state": {"method": "r²SCAN+rVV10", "program": "dft", "energy_above_hull_meV_per_atom": 0, "magnetic_order": "none"}, "notes_on_the_results": {"notes": ["The conductivity isn't settled, since in displacements as large as thermal motion's at 600 K the cubic forces are 30.8% of the harmonic ones, and we trust force constants of the lattice at rest only up to 30%. The fitted force constants give no imaginary phonon.", "Its phonons' widths are on average 12.8% of their frequencies, where we trust this perturbation theory only up to 8%. Without four-phonon scattering, whose calculated rates are unsure once they are so high, the mean width would be 6.5%. The solution itself came to 0.28 W/(m K), as a mean over directions. That and the figures below may be far off, and count as no values. In our tests, crystals that were too anharmonic mostly came out at 0.4 to 0.9 times their measured conductivities, but CuI at 4 times. The force constants were fitted to the forces in 86 randomly displaced supercells, with Born charges found by perturbation theory with r²SCAN.", "By direction, the solution came to 0.39 W/(m K) along a, 0.23 along b and 0.21 along c.", "The heat capacity is 1.19 MJ/(m³ K). In displacements as large as classical thermal motion's, the cubic forces are 31% of the harmonic ones. The strongest bonds set that figure, which says little of a loosely held atom. Over all the modes, most of which carry little heat, the phonons' widths are on average 12.8% of their frequencies, and would be 6.5% without four-phonon scattering. Four-phonon collisions make 28% of the scattering of those that carry the heat.", "Half of the heat is carried by phonons below 21 cm⁻¹, and nine tenths below 88, in a spectrum that reaches 323 and whose widest gap runs from 173 to 243. Half is carried by free paths of over 3.6 nm, in modes that hold 1.3% of the heat capacity. Half is carried by phonons that are faster than 1.3 km/s, and half by those that live longer than 3.1 ps. These medians follow whichever modes still carry the heat, so more scattering can raise them.", "By frequency, in steps of 20 cm⁻¹ from zero, the shares of the heat are 46, 25, 9, 6, 9 and 4%, with 1% above 120. By branch, counted from the lowest at each wavevector, the first 6 carry 27, 17, 13, 4, 6 and 2%, and the other 42 together 31%.", "These are the 8 modes with the largest shares of the heat on this mesh of 540 wavevectors, each with its number of equivalent wavevectors, its frequency, speed and lifetime, and their joint share: branch 3 at q = (0, 1/5, 0), ×2, 10 cm⁻¹, 2.1 km/s, 40 ps, 5.3%; branch 3 at q = (0, 0, 1/3), ×2, 10 cm⁻¹, 2.3 km/s, 17 ps, 2.5%; branch 1 at q = (1/9, 0, 1/3), ×4, 11 cm⁻¹, 1.8 km/s, 12 ps, 2.4%; branch 2 at q = (1/9, 1/5, 1/3), ×8, 13 cm⁻¹, 1.5 km/s, 8.0 ps, 1.8%; branch 3 at q = (0, 1/5, 1/3), ×4, 13 cm⁻¹, 1.7 km/s, 12 ps, 1.7%; branch 1 at q = (1/9, 0, 0), ×2, 6 cm⁻¹, 1.1 km/s, 32 ps, 1.7%; branch 1 at q = (0, 1/5, 1/3), ×4, 8 cm⁻¹, 1.2 km/s, 24 ps, 1.7%; branch 1 at q = (0, 1/5, 0), ×2, 4 cm⁻¹, 0.93 km/s, 60 ps, 1.5%. The modes nearest Γ also stand for the longer waves that the mesh misses, so their shares, and those of the lowest frequencies, depend on the mesh. The four-phonon rates are sampled at random, so the lifetime and share of a mode that is scattered mostly that way can be far off.", "It would be 35% higher without four-phonon scattering, the same with one isotope of each element, and 1% higher by relaxation times. Tunnelling between modes gives 43% of it, or 0.12 W/(m K), which is left out of the shares of the heat above. Our own correction for the longest sound waves, which phono3py's mesh samples poorly, gives 6% of the conductivity. In grains of 100 nm, whose walls scatter every phonon, it is 0.26 W/(m K), or 93% as much. That includes 0.12 W/(m K) of tunnelling, which was calculated again with the walls' scattering added to the modes' widths. Of the heat in those grains, tunnelling aside, half is carried below 24 cm⁻¹ and nine tenths below 89, and the lowest three branches carry 53%. With tunnelling, the conductivity within such a grain is 0.38 W/(m K) along a, 0.20 along b and 0.20 along c. Tunnelling isn't calculated again for the mean values without four-phonon scattering and with one isotope of each element, but is held at 0.12 W/(m K).", "By the fitted force constants, the lowest optical mode at Γ is 17 cm⁻¹, moving the atoms mostly along a, with 49% of its kinetic energy on Cs and 36% on Se; and the lowest mode of the waves that double the cell, at the zone-boundary point q = (0, 0, 1), is 7 cm⁻¹, with 41% of its kinetic energy on Se, 33% on Cs, 14% on Ag and 12% on Nb. Under 40 cm⁻¹ the fit can be off by tens of cm⁻¹, and can hide a weak instability. A mode can be low because its atoms are heavy, so these shares needn't show which atom is held most loosely.", "At 600 K its phonons are strongly damped. Heat then also shifts their frequencies, which is left out, and can change the value by a third or more.", "In its harmonic spectrum, by frozen waves, a mode at Γ or on the zone's boundary is too soft, beside the calculation's noise, to be sure of its frequency or that it's real."]}, "run_times": {"this_property": ["Drawing of randomly displaced supercells: 1 s on 4 vCPUs (Intel Xeon).", "r²SCAN+rVV10 single point, 90 runs: from 15 s (64 atoms, 3 k-points) to 89 s (80 atoms, 12 k-points) on 16 vCPUs (AMD EPYC), summing to 46 min.", "r²SCAN DFPT permittivity and Born charges with their ground state (16 atoms, 45 k-points, further k-points of its own for the field's response): 23 s on 16 vCPUs (AMD EPYC).", "phono3py and FourPhonon, phonon Boltzmann transport with three-phonon scattering and randomly sampled four-phonon processes, after a fit of force constants to given forces (16 atoms, 540 three-phonon q-points): 6.2 min on 16 vCPUs (AMD EPYC).", "Together these used 14 vCPU-hours."]}}